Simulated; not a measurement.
{"reaction": "TaCl4(O2CH) → TaHCl4 + CO2", "what": "β-Hydride elimination from O2CH in tetrachloro(formato)tantalum, in the gas", "ligands": {"O2CH": "formato"}, "about": "Each species is calculated as one uncharged molecule in vacuum, in its lowest form found, whatever its form in a real solid, liquid or vapour. Molecules are chosen to fill series, and some have never been made.", "series": ["β-Hydride elimination from X in TaCl4X, in the gas"], "method": {"program": "The DFT code, in Gaussian basis sets, with all electrons and scalar relativity (X2C).", "structures": "Shapes, conformers and spins were searched with the learned potential OrbMol-v2. The lowest few of each spin were then relaxed in PBE0-D3(BJ), which also gave the harmonic vibrations. That used x2c-TZVPPall on C and H, and the energies' basis on other atoms.", "energies": "Single points on those structures, each with a search for lower electronic states, in x2c-TZVPPall (quadruple zeta from K on) with added diffuse functions, and with no counterpoise correction. Open shells are unrestricted, and so is a singlet where that lowers it. Each species has the spin that is lowest in ωB97M-V, which is the main method. ωB97M(2) is a double hybrid.", "CCSD(T)": "On restricted Hartree–Fock orbitals, in x2c-TZVPPall, plus MP2's change on going to x2c-QZVPPall with added diffuse functions. Hf to Hg instead have cc-pwCVTZ-PP and cc-pwCVQZ-PP, with core potentials. The valence is correlated, with any shells just under it, and the rest is frozen. It isn't extrapolated to a complete basis.", "thermal_terms": "An ideal gas at 1 bar, of rigid rotors with PBE0-D3(BJ)'s unscaled harmonic vibrations. The entropy of modes under about 100 cm⁻¹ is damped by Grimme's formula. Only one conformer counts, so entropies and free energies of floppy molecules are rough. All the methods share these terms, and the spin–orbit shift.", "charges_and_bond_orders": "Intrinsic charges and spin populations come from the DFT code's own form of intrinsic atomic orbitals, and bond orders are Wiberg–Mayer indices in similar orbitals.", "spin_orbit_coupling": "Its shift is that of self-consistent two-component PBE0, in a triple-zeta basis with spin–orbit core potentials on heavy atoms. A light degenerate radical has its first-order lowering instead, and a free F, Cl or Br atom has its hydride's shift plus that lowering (an atom's from the DFT code's built-in PBE atom)."}, "check_against_measurements": "This kind of step is unchecked, as the check had no such case. On 16 measured enthalpies of reductive elimination (of H2, CH4, SiH4 or a halogen, mostly from groups 13 and 14), ωB97M-V is off by a mean of 11 kJ/mol (3.7%), and passes the marks that were set beforehand.", "check_of_the_search": "Of 139 random reactions that were searched again, with 2.5 times the effort and other random starts, 0 of 263 species and 2 of 32 saddles came out over 4 kJ/mol lower. The largest fall in a barrier was 41 kJ/mol (13%). The reaction enthalpies moved by a mean of 0.1 kJ/mol (0.04%). That leaves out 1 whose repeat hadn't ended.", "products_less_reactants": {"enthalpy_at_298_K_kJ_per_mol": {"ωB97M-V": 119.6, "PBE0-D3(BJ)": 113.8, "r²SCAN-D4": 118.8, "ωB97M(2)": 121.5, "CCSD(T)": 125.6}, "agreement": "The 5 values agree on its sign. They span 12 kJ/mol, or 10% of ωB97M-V's.", "its_parts_kJ_per_mol": {"ωB97M-V electronic energy": 132.1, "spin–orbit shift": -1.1, "PBE0-D3(BJ) zero-point energy": -12.8, "heating to 298 K": 1.4}, "PBE0-D3(BJ)_entropy_at_298_K_J_per_mol_K": 160, "ωB97M-V_Gibbs_energy_at_1_bar_kJ_per_mol": {"298 K": 72, "500 K": 39, "700 K": 7}, "D3(BJ)_dispersion's_part_of_PBE0's_value_kJ_per_mol": 11.2}, "barrier": {"path": "One step, in the reactant's spin, in which a hydrogen moves from the ligand's β carbon to the centre, through a four-membered ring. No other mechanism was searched, and one may be faster.", "search": "It's the lowest found in 16 tries with the learned potential OrbMol-v2, refined in PBE0-D3(BJ). It was followed downhill to both sides in PBE0-D3(BJ) too.", "check_against_measurements": "This reaction counts as unchecked, as the check had too few cases like it. A check on 9 measured activation energies (of β-hydride elimination from alkyls of B, Al and Ga, and of the decay of SiH4, Si2H6 and GeH4) missed its marks, as only 5 gave a saddle in PBE0. With ωB97M-V added for such saddles, 9 of the same cases give one, and ωB97M-V is off by a mean of 10 kJ/mol (6.3%), and most on Si2H6, whose saddle lies under its products. Its changes between like molecules are 83% off, and too few are clear for a verdict.", "from_the_separate_reactants_to_the_saddle_without_tunnelling": {"enthalpy_at_298_K_kJ_per_mol": {"ωB97M-V": 146.5, "PBE0-D3(BJ)": 134.4, "r²SCAN-D4": 131.2, "ωB97M(2)": 145.1, "CCSD(T)": 151.7}, "agreement": "The 5 values agree on its sign. They span 20 kJ/mol, or 14% of ωB97M-V's.", "its_parts_kJ_per_mol": {"ωB97M-V electronic energy": 159.0, "spin–orbit shift": -0.4, "PBE0-D3(BJ) zero-point energy": -11.7, "heating to 298 K": -0.4}, "PBE0-D3(BJ)_entropy_at_298_K_J_per_mol_K": 6, "ωB97M-V_Gibbs_energy_at_1_bar_kJ_per_mol": {"298 K": 145, "500 K": 144, "700 K": 144}, "D3(BJ)_dispersion's_part_of_PBE0's_value_kJ_per_mol": -0.8}, "saddle_in_PBE0-D3(BJ)": {"imaginary_wavenumber_cm⁻¹": 379, "breaking": [{"bond": "C–H", "length_Å": 1.617, "order": 0.25}, {"bond": "Ta–O", "length_Å": 2.285, "order": 0.3}], "forming": [{"bond": "Ta–H", "length_Å": 1.818, "order": 0.53}], "moving_hydrogen's_intrinsic_charge_e": -0.15, "centre's_intrinsic_charge_e": 1.26, "atoms_Å": "Ta 0.000 0.000 0.000; Cl 1.064 -1.971 0.287; Cl -1.666 -0.947 -1.272; Cl -1.140 0.369 1.927; Cl 1.901 1.226 0.421; O -0.990 2.002 -0.483; C -0.520 2.095 -1.592; O -0.334 2.593 -2.622; H 0.335 0.723 -1.633"}}, "rates": {"method": "Transition-state theory for this one path, with no tunnelling or recrossing. It's capped where the step or its reverse would outrun the collisions of hard spheres 5 Å across. It's the forward rate alone, in the high-pressure limit, so a small molecule at a reactor's pressure can be far slower, and a surface far faster. The rates aren't checked against measurements, and an error of 10 kJ/mol changes one 8-fold at 300 °C. The methods share their entropies, whose error can be tenfold too, and isn't in the spread.", "200 °C": {"log10_of_the_rate_per_s": {"ωB97M-V": -2.9, "PBE0-D3(BJ)": -1.6, "r²SCAN-D4": -1.3, "ωB97M(2)": -2.8, "CCSD(T)": -3.5}, "spread_across_methods_in_powers_of_ten": 2.3, "in_ωB97M-V": {"set_by": "the saddle", "ΔH_kJ_per_mol": 146, "log10_of_the_prefactor_of_exp(−ΔH/RT)_per_s": 13.2}}, "300 °C": {"log10_of_the_rate_per_s": {"ωB97M-V": -0.1, "PBE0-D3(BJ)": 1.0, "r²SCAN-D4": 1.3, "ωB97M(2)": 0.1, "CCSD(T)": -0.5}, "spread_across_methods_in_powers_of_ten": 1.9, "in_ωB97M-V": {"set_by": "the saddle", "ΔH_kJ_per_mol": 146, "log10_of_the_prefactor_of_exp(−ΔH/RT)_per_s": 13.2}}, "400 °C": {"log10_of_the_rate_per_s": {"ωB97M-V": 2.0, "PBE0-D3(BJ)": 2.9, "r²SCAN-D4": 3.1, "ωB97M(2)": 2.1, "CCSD(T)": 1.6}, "spread_across_methods_in_powers_of_ten": 1.6, "in_ωB97M-V": {"set_by": "the saddle", "ΔH_kJ_per_mol": 145, "log10_of_the_prefactor_of_exp(−ΔH/RT)_per_s": 13.2}}}, "species": [{"species": "TaCl4(O2CH)", "name": "tetrachloro(formato)tantalum", "formula": "CHCl4O2Ta", "spin": "singlet", "starts_relaxed": {"by the learned potential": 24, "by DFT, until clearly higher": 1}, "in_PBE0-D3(BJ)": {"bonds_to_the_centre": [{"ligand": "Cl", "count": 2, "distances_Å": {"Ta–Cl": 2.263}, "bond_order": 1.1, "relaxed_force_constant_N_per_m": 269, "ligand's_intrinsic_charge_e": -0.23}, {"ligand": "Cl", "count": 2, "distances_Å": {"Ta–Cl": 2.312}, "bond_order": 0.95, "relaxed_force_constant_N_per_m": 227, "ligand's_intrinsic_charge_e": -0.3}, {"ligand": "O2CH", "count": 1, "binds": "by 2 of its 2 possible donor atoms", "distances_Å": {"Ta–O": [2.166, 2.168]}, "sum_of_those_bonds'_orders": 0.85, "ligand's_intrinsic_charge_e": -0.38}], "angles_degrees": {"Cl–Ta–Cl": [93, 108, 168], "Cl–Ta–O": [85, 96, 156], "O–Ta–O": [60]}, "centre's_charge_e": {"intrinsic": 1.45, "Bader": 2.75}, "dipole_moment_D": 1.73, "highest_filled_level_eV": -9.09, "orbital_gap_eV": 5.48, "zero_point_energy_kJ_per_mol": 77.9, "entropy_at_298_K_J_per_mol_K": 435, "strongest_harmonic_infrared_bands_[cm⁻¹,km/mol]": [[374, 211], [384, 91], [405, 105], [1439, 153], [1602, 122]], "atoms_Å": "Ta 0.000 0.000 0.000; Cl 1.596 -1.599 -0.120; Cl -1.638 -1.378 -0.873; Cl -0.885 -0.043 2.082; Cl 1.514 1.665 0.528; O -1.236 1.622 -0.738; C -0.681 1.567 -1.867; O 0.224 0.707 -2.035; H -0.975 2.242 -2.674"}}, {"species": "TaHCl4", "name": "tetrachlorohydridotantalum", "formula": "HCl4Ta", "spin": "singlet", "starts_relaxed": {"by the learned potential": 16, "by DFT, until clearly higher": 3}, "in_PBE0-D3(BJ)": {"bonds_to_the_centre": [{"ligand": "H", "count": 1, "distances_Å": {"Ta–H": 1.722}, "bond_order": 0.84, "relaxed_force_constant_N_per_m": 228, "ligand's_intrinsic_charge_e": -0.16}, {"ligand": "Cl", "count": 2, "distances_Å": {"Ta–Cl": 2.29}, "bond_order": 1.01, "relaxed_force_constant_N_per_m": 252, "ligand's_intrinsic_charge_e": -0.28}, {"ligand": "Cl", "count": 2, "distances_Å": {"Ta–Cl": 2.26}, "bond_order": 1.07, "relaxed_force_constant_N_per_m": 268, "ligand's_intrinsic_charge_e": -0.25}], "angles_degrees": {"Cl–Ta–Cl": [96, 122, 157], "Cl–Ta–H": [78, 119]}, "centre's_charge_e": {"intrinsic": 1.21, "Bader": 2.47}, "dipole_moment_D": 0.45, "highest_filled_level_eV": -8.66, "orbital_gap_eV": 5.42, "zero_point_energy_kJ_per_mol": 33.9, "entropy_at_298_K_J_per_mol_K": 381, "strongest_harmonic_infrared_bands_[cm⁻¹,km/mol]": [[368, 20], [383, 256], [409, 11], [906, 17], [1986, 88]], "atoms_Å": "Ta 0.000 0.000 0.000; H 0.245 1.136 -1.271; Cl 2.252 -0.191 -0.365; Cl -2.119 0.804 -0.321; Cl -0.493 -2.144 -0.519; Cl 0.180 0.693 2.144"}}, {"species": "CO2", "name": "carbon dioxide", "formula": "CO2", "smiles": "O=C=O", "spin": "singlet"}], "run_times": ["search over shapes, conformers and spins, with the learned potential OrbMol-v2, 3 runs (3 to 9 atoms): 7 to 55 s each on 4 vCPUs (AMD EPYC).", "PBE0-D3(BJ) relaxations and vibrations, in the DFT code (9 atoms): 321 s on 8 vCPUs (AMD EPYC).", "single points in four functionals, with PBE0's charges and bond orders, in the DFT code, 2 runs (9 atoms): 111 to 132 s each on 8 vCPUs (AMD EPYC).", "PBE0-D3(BJ) relaxations and vibrations, in the DFT code, 2 runs (3 to 6 atoms): 24 to 422 s each on 4 vCPUs (AMD EPYC).", "single points in four functionals, with PBE0's charges and bond orders, in the DFT code, 2 runs (3 to 6 atoms): 18 to 115 s each on 4 vCPUs (AMD EPYC).", "PBE0 single points without and with spin–orbit coupling, in the DFT code, 4 runs (3 to 9 atoms): 4 to 31 s each on 4 vCPUs (AMD EPYC).", "CCSD(T) in a triple-zeta basis, and MP2 in a quadruple-zeta one, in the DFT code, 3 runs (6 to 9 atoms): 32 to 302 s each on 16 vCPUs (AMD EPYC).", "CCSD(T) in a triple-zeta basis, and MP2 in a quadruple-zeta one, in the DFT code (3 atoms): 6 s on 4 vCPUs (AMD EPYC).", "search for the saddle point, with the learned potential OrbMol-v2 (9 atoms): 118 s on 4 vCPUs (Intel Xeon).", "PBE0-D3(BJ) saddle search and vibrations, in the DFT code (9 atoms): 1,749 s on 8 vCPUs (Intel Xeon)."]}